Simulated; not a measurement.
{"formula": "Ta2Ni3S8", "space_group": "Pbam", "property": "point defect", "of": {"defect": "Ni on Ta's site"}, "method": {"name": "HSE06 supercell at one k-point, with the atoms held where r²SCAN left them after a search in PBEsol, and corrected for its size", "program": "VASP 6.6.1, with our DFT code for the band gap and the permittivities, and pydefect 0.10.1 for the correction"}, "notes": ["Charges from +3 to −3 were calculated, in a supercell of 78 atoms whose images lie 10.0 Å apart. There, at one mean-value k-point, away from Γ, VASP relaxed 37 defect structures with PBEsol, and then, with r²SCAN, the best at each charge that the defect held. A relaxation stops, often at its first step in the second functional, once it is predicted to gain under 4 meV more in the first or 8 meV in the second, and that gain is counted. One that runs out of steps may have up to 50 meV left. The size correction (after Kumagai and Oba) uses a static permittivity of 12.1 to 17.7 by axis.", "Where Ni has a partly filled d or f shell, its levels are less sure, since its structures and spins come from semilocal functionals, and a hybrid too can misplace such a shell.", "Only the nearest neighbours are listed, so longer bonds may be left out."], "caution": "Some of these results are doubtful; see the notes after them.", "structure": {"cell": {"a": 10.36, "b": 14.264, "c": 3.327}, "sites": [["Ni", "2a", 0, 0, 0], ["Ni", "4g", 0.1484, 0.2681, 0], ["Ta", "4h", 0.1888, 0.8742, 0.5], ["S", "4g", 0.015, 0.8455, 0], ["S", "4g", 0.2122, -0.0002, 0], ["S", "4h", 0.0788, 0.3604, 0.5], ["S", "4h", 0.2321, 0.7086, 0.5]], "relaxed_in": "r²SCAN", "starting_structure": "a measured one from the Crystallography Open Database"}, "values": {"host_band_gap_eV": 1.09, "stable_charges": [0, -1], "transition_levels": [{"charges": "0/-1", "above_valence_band_eV": 0.91, "below_conduction_band_eV": 0.18}]}, "ground_state": {"method": "r²SCAN", "program": "our DFT code", "energy_above_hull_meV_per_atom": 0, "magnetic_order": "none"}, "notes_on_the_results": {"notes": ["VASP then ran HSE06 on five of the defect's structures and on the perfect cell, with the atoms held. Those are the states that were stable in r²SCAN or might become so, with any other spin that lay lowest in PBEsol but that neither of the two could hold, and the hybrid hasn't tested any other charge. The valence-band top is the perfect cell's highest level, moved by r²SCAN's step from its k-point to the true top, and the gap of 1.1 eV is HSE06's by our DFT code. These values leave out spin–orbit coupling, which hardly changes the ground state's gap.", "As the Fermi level rises through the gap, the defect's charge goes from 0 to −1. (0/−1) lies 0.91 eV above the valence-band top and 0.18 eV below the conduction-band bottom. No positive state was found to be stable in the gap (though the crossing (+1/0) lies only 0.28 eV inside the valence band).", "Counting from the valence-band top, the study from r²SCAN's energies, in the same gap, has (+1/0) at 0.29 eV; (0/−1) at 0.93 eV.", "At a charge of −1, it has 5 S at 2.21 to 2.37 Å and 2 Ni at 2.67 Å, where Ta had 6 S at 2.41 to 2.49 Å and 2 Ni at 2.81 Å (of which 2 Ni are now 3.66 Å away and 1 S is now 3.12 Å away), and lies 0.8 Å off the site, and one S atom has moved 0.8 Å towards the defect's site, and two S have formed a bond of 2.07 Å. At a charge of 0, with one unpaired electron and 64% of the atoms' spin on one Ni, it has 5 S at 2.22 to 2.28 Å and 2 Ni at 2.68 Å, where Ta had 6 S at 2.41 to 2.49 Å and 2 Ni at 2.81 Å (of which 2 Ni are now 3.68 Å away and 1 S is now 3.23 Å away), and lies 0.7 Å off the site, and one S atom has moved 1.0 Å towards the defect's site, and two S have formed a bond of 2.06 Å.", "In HSE06 some of the charge is in a band at a charge of +2, so that state is left out.", "In r²SCAN another spin lay about as low at a charge of +1. The hybrid may not have been run with that spin, so such a charge may be more stable than it seems here.", "The remaining notes are on the crystal's structure and ground state.", "At its size, the gap in r²SCAN is typically 20 to 40% too narrow, by our tests, and can be under half the real one."], "on_the_method": {"known_error": "This sort of defect wasn't checked systematically, but donors' levels deeper than 0.1 eV were 0.3 eV from measured ones on average, and anion vacancies' 0.5 eV."}}, "run_times": {"this_property": ["Our DFT code, HSE06 single point with band energies (26 atoms, 32 k-points, bands at 6 k-points): 5.5 min on 32 vCPUs (AMD EPYC).", "Our DFT code, HSE06 single point (26 atoms, 32 k-points): 3.2 min on 32 vCPUs (AMD EPYC).", "Our DFT code, r²SCAN single point with band energies (26 atoms, 40 k-points, bands at 4 k-points): 34 s on 4 vCPUs (AMD EPYC).", "Our DFT code, r²SCAN DFPT Γ-point phonons, permittivity and Born charges with their ground state (26 atoms, 60 k-points, 144-point k-mesh for the density and further k-points of its own for the field's response): 17 s on one H100 GPU.", "pydefect, finite-size charge corrections, 51 runs: 2 to 4 s each on 4 vCPUs, summing to 2.2 min.", "Its runs, timed or not, include those on the perfect crystal, and the semilocal search for the defect's structures."]}}